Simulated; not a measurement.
{"formula": "Li4P2O8·4H2O", "space_group": "P2_1/c", "property": "surface energy and band edges", "of": {"face": "(1 0 0)", "termination": "H, with LiO at 0.78 Å beneath it as cut"}, "method": {"name": "r²SCAN on a slab, with HSE06 for the band edges that are marked so", "program": "dft", "known_error": "In our tests on ten faces, ionisation energies were on average 0.4 eV off in HSE06 and 0.8 in r²SCAN, and up to 1.1 and 1.7 too low (MgO), and seven faces' affinities 0.3 and 0.4 eV off on average, and up to 0.9 and 1.2; the surface energy is untested."}, "notes": ["The slab is bare and stoichiometric. A learned potential (PET-OMat) chose its cut and starting positions, from which r²SCAN relaxed it, with its middle held. A reconstruction may have been missed.", "The remaining notes are on the crystal's structure and ground state.", "The gap in r²SCAN is typically 20 to 30% too narrow, by our tests."], "values": {"surface_energy_J_per_m2": 0.29, "ionisation_energy_eV": 6.03, "electron_affinity_eV": 1.4, "ionisation_energy_hse06_eV": 7.03, "electron_affinity_hse06_eV": 0.7, "gap_at_face_eV": 4.63, "tensile_surface_stress_averaged_over_directions_N_per_m": 0.7, "outer_atoms_move_out_from_slab_middle_A": {"H": 0.15}}, "structure": {"cell": {"a": 7.896, "b": 4.956, "c": 13.375, "beta": 112}, "sites": [["Li", "4e", 0.0069, 0.0561, 0.3222], ["Li", "4e", 0.3821, 0.5722, 0.2481], ["H", "4e", 0.2189, 0.0452, 0.5167], ["H", "4e", 0.2902, 0.4026, 0.4081], ["H", "4e", 0.2928, 0.6211, 0.9419], ["H", "4e", 0.483, 0.4889, 0.4187], ["P", "4e", 0.1831, 0.0499, 0.1503], ["O", "4e", 0.0664, 0.5719, 0.7056], ["O", "4e", 0.0958, 0.5482, 0.523], ["O", "4e", 0.1871, 0.1434, 0.6514], ["O", "4e", 0.2388, 0.0514, 0.4491], ["O", "4e", 0.3581, 0.5535, 0.3944], ["O", "4e", 0.3718, 0.5767, 0.6831]], "relaxed_in": "r²SCAN", "starting_structure": "a calculated one from the Materials Project", "slab": {"atoms": 156, "thickness_A": 22.0, "surface_cell": {"a": 4.96, "b": 13.38, "gamma": 90.0}}}, "ground_state": {"method": "r²SCAN", "program": "dft", "energy_above_hull_meV_per_atom": 62, "magnetic_order": "none"}, "notes_on_the_results": {"notes": ["The cut breaks 6.0 Li–O (1.96 Å) bonds per nm², besides 6.0 H···O (2.11 Å) hydrogen bonds, for the two new faces together."]}, "run_times": {"this_property": ["The learned potential PET-OMat, first guess at the structure, which DFT may not use (52 atoms): 13 s on 4 vCPUs (AMD EPYC).", "The learned potential PET-OMat, screening and relaxations of candidate slabs, 4 runs: from 4.6 min (at most 128 atoms, 1 face) to 24 min (at most 200 atoms, 7 faces) on 16 vCPUs (AMD EPYC), summing to 46 min.", "r²SCAN relaxation in a fixed cell, 6 runs (cell with vacuum): from 23 s (52 atoms, 12 k-points, 11 steps) to 2.2 min (104 atoms, 8 k-points, 22 steps) on 16 vCPUs, summing to 7.2 min.", "r²SCAN single point, 10 runs: from 11 s (52 atoms, 40 k-points) to 3.0 min (104 atoms, 77 k-points, cell with vacuum) on 16 vCPUs, summing to 8.2 min.", "r²SCAN single point with band energies, 2 runs: 8 s (52 atoms, 18 k-points, bands at 1 k-point) and 1.9 min (156 atoms, 10 k-points, bands at 18 k-points, cell with vacuum) on 16 vCPUs (Intel Xeon).", "r²SCAN single point with band energies (52 atoms, 12 k-points, bands at 1 k-point): 6 s on 4 vCPUs (AMD EPYC).", "HSE06 single point with band energies (52 atoms, 12 k-points, bands at 3 k-points): 33 s on 16 vCPUs (Intel Xeon).", "HSE06 single point, 2 runs (cell with vacuum): 77 s (52 atoms, 15 k-points) and 78 s (104 atoms, 3 k-points) on 16 vCPUs (Intel Xeon).", "Together these used 18 vCPU-hours.", "These runs were for 3 cuts of its faces together."]}}